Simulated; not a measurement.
{"formula": "CaYCuS3", "space_group": "Pnma", "property": "effective masses", "method": {"name": "r²SCAN without spin–orbit coupling or phonons, as the bare bands' conductivity masses, averaged over each edge's carriers at 300 K", "program": "The DFT code and BoltzTraP2 26.3.1", "known_error": "In our tests against HSE06 with spin–orbit coupling, r²SCAN's mean masses were 8% off for the electrons of 12 semiconductors and 13% off for the holes of nine, which were mostly too light."}, "notes": ["A carrier's mass is the harmonic mean over directions.", "The distance to the next band is the least at one k-point, among the states within 0.1 eV of the edge.", "The remaining notes are on the crystal's structure and ground state.", "r²SCAN puts Cu's and Ag's filled d levels too high, so such a compound's gap is typically 0.6 to 1.1 eV too narrow, and can close."], "caution": "The crystal's structure or ground state is in some doubt; see the notes after the results.", "values": {"electron_mass_mₑ": 0.93, "electron_masses_by_direction_mₑ": {"along b": 0.48, "along a": 1.4, "along c": 2.2}, "electron_density_of_states_mass_mₑ": 1.5, "effective_density_of_conduction_states_at_300_K_per_cm3": 4.4e+19, "conduction_bottom_at": "Γ", "distance_to_the_next_conduction_band_eV": 0.14, "hole_mass_mₑ": 1.2, "hole_masses_by_direction_mₑ": {"along c": 0.74, "along b": 1.4, "along a": 2.1}, "hole_density_of_states_mass_mₑ": 1.1, "effective_density_of_valence_states_at_300_K_per_cm3": 3e+19, "valence_top_at": "Γ", "distance_to_the_next_valence_band_eV": 0.08}, "structure": {"cell": {"a": 10.774, "b": 3.929, "c": 11.235}, "sites": [["Ca", "4c", 0.1824, 0.25, 0.0035], ["Y", "4c", 0.0115, 0.25, 0.687], ["Cu", "4c", 0.2566, 0.25, 0.2846], ["S", "4c", 0.1097, 0.25, 0.4366], ["S", "4c", 0.2766, 0.25, 0.684], ["S", "4c", 0.4522, 0.25, 0.3621]], "relaxed_in": "r²SCAN", "starting_structure": "a calculated one from the Open Quantum Materials Database"}, "ground_state": {"method": "r²SCAN", "program": "dft", "energy_above_hull_meV_per_atom": 31, "magnetic_order": "none"}, "notes_on_the_results": {"notes": ["The remaining notes are on the crystal's structure and ground state.", "Started from a learned potential's guess instead, DFT relaxes the crystal into another form, with space group Pnma and 20.64 Å³ per atom, which is 31 meV per atom lower.", "The crystal lies 31 meV per atom above another structure of this formula, one from OQMD in space group Pnma too but with its atoms arranged differently."]}, "run_times": {"this_property": ["r²SCAN single point with band energies, 6 runs (24 atoms, 20 k-points): from 12 s (bands at 28 k-points) to 1.8 min (bands at 210 k-points) on 16 vCPUs (Intel Xeon), summing to 4.9 min.", "r²SCAN single point with band energies (24 atoms, 20 k-points, bands at 1 k-point): 13 s on 4 vCPUs (AMD EPYC).", "BoltzTraP2, band interpolation and Boltzmann transport (24 atoms, 12 bands, 454 irreducible k-points): 7 s on 4 vCPUs (AMD EPYC).", "Together these used 80 vCPU-minutes."]}}